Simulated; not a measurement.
{"formula": "Ir5Sn7", "space_group": "I4mm", "property": "surface energy and work function", "of": {"face": "(1 1 0)", "termination": "half a plane of Sn, with Sn at 0.43 Å beneath it as cut"}, "method": {"name": "r²SCAN on a slab", "program": "dft", "known_error": "In our r²SCAN tests, work functions were 0.2 eV too low on average and up to 0.7 (37 faces of 16 crystals), and five elements' mean surface energies within 21% of measurement; compounds' are untested."}, "notes": ["The surface stress is rough: in our test on one face of a metal, it went from 0.8 to 1.9 N/m with the mesh and the thickness.", "The cut leaves half of one plane on each side, and a face that ends in a whole plane can have very different values.", "The cut breaks 20.3 Ir–Sn (2.69 to 2.77 Å) and 20.3 Sn–Sn (3.12 to 3.36 Å) bonds per nm², for the two new faces together.", "The slab is bare and stoichiometric. A learned potential (PET-OMat) chose its cut and starting positions, from which r²SCAN relaxed it. A reconstruction may have been missed, and no other thickness was tried.", "The values leave out spin–orbit coupling."], "values": {"surface_energy_J_per_m2": 1.32, "work_function_eV": 4.44, "tensile_surface_stress_averaged_over_directions_N_per_m": 1.2, "outer_atoms_move_out_from_slab_middle_A": {"Sn": -0.35}}, "structure": {"cell": {"a": 8.577, "c": 6.503}, "sites": [["Ir", "2a", 0, 0, 0], ["Ir", "8d", 0.2448, 0, 0.3243], ["Sn", "2a", 0, 0, 0.5998], ["Sn", "4b", 0, 0.5, 0.085], ["Sn", "8c", 0.2149, 0.2149, 0.9937]], "relaxed_in": "r²SCAN", "starting_structure": "a calculated one from the Materials Project", "slab": {"atoms": 24, "thickness_A": 12.1, "surface_cell": {"a": 6.5, "b": 6.88, "gamma": 61.8}}}, "ground_state": {"method": "r²SCAN", "program": "dft", "energy_above_hull_meV_per_atom": 3, "magnetic_order": "none"}, "notes_on_the_results": {"notes": ["Another cut of this face gives 1.48 J/m², as the mean of its two sides."]}, "run_times": {"this_property": ["The learned potential PET-OMat, first guess at the structure, which DFT may not use (12 atoms): 7 s on 4 vCPUs (Intel Xeon).", "The learned potential PET-OMat, screening and relaxations of candidate slabs, 3 runs (at most 112 atoms): from 40 s (1 face) to 2.8 min (12 faces) on 16 vCPUs, summing to 4.4 min.", "r²SCAN relaxation in a fixed cell, 6 runs (cell with vacuum): from 3.7 min (24 atoms, 36 k-points, 5 steps) to 78 min (96 atoms, 12 k-points, 9 steps) on 16 vCPUs (AMD EPYC), summing to 3.0 h.", "r²SCAN single point, 11 runs: from 26 s (12 atoms, 891 k-points) to 12 min (24 atoms, 480 k-points) on 16 vCPUs, summing to 36 min.", "r²SCAN single point (96 atoms, 24 k-points, cell with vacuum): 13 min on 32 vCPUs (AMD EPYC).", "Together these used 65 vCPU-hours.", "These runs were for 6 cuts of its faces together."]}}